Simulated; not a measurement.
{"material": "A free film of hexagonal (P-3m1) La2O3 with (10-10) faces, 4 layers of cations thick, at its crystal's own lattice, bare", "series": ["A free film of La2O3, about 1.5 nm thick, at its crystal's own lattice, bare. What changes is the phase and its face.", "A free film of hexagonal (P-3m1) La2O3 with (10-10) faces, at its crystal's own lattice, bare. What changes is the thickness."], "method": "Plane-wave PAW DFT in VASP 6.6.1, with static nuclei and a 600 eV cutoff, on a neutral periodic film of La8O12 with 14 Å of vacuum and a dipole correction. It was cut from the crystal's r²SCAN+rVV10 structure (indexed on a cell of 3.927, 3.927 and 6.079 Å at 90.0°, 90.0° and 120.0°), with a face of 3.927 × 6.079 Å at 90.0°. Energies are on a 3×1 k-mesh that is shifted off Γ. Levels are on a 4×2 one with Γ, which can miss a band's edge, and so are HSE06's energies, as differences from r²SCAN+rVV10's. One-shot HSE06 is HSE06's energy and levels on r²SCAN+rVV10's orbitals, without self-consistency. There is no vibrational energy, substrate or electrode. The learned potential PET-MAD, with an electrostatic term of ours, relaxed 198 arrangements of a face on 1 cut between the layers of cations, with the inside held, and then 32 whole films. With its steps, r²SCAN+rVV10 relaxed 4 structures, and this is the lowest that keeps the phase. The others ended +0.10, +0.10 and -0.32 eV from it. No larger cell was searched, and no other phase unless the film fell into it. Every atom was free, with no symmetry. The other functionals' values are single points on that structure and on its crystal's. By our own marks, a film keeps its phase if at most a twentieth of its middle layers' bonds break, as few are new, and as vectors they lie within 0.35 Å of the crystal's on average. A bond that moves by over 1.2 Å counts as broken.", "known_errors": ["r²SCAN+rVV10's bare surface energies, as means over Wulff shapes, against 17 measured on oxides, nearly all by calorimetry on powders: 28% off on average (our mark is 25%), and 7 are too large in size; the changes between them are 79% off (mark 50%), and 37 of 49 go the right way. This missed our marks. The measurements disagree too: monoclinic ZrO2 has 3.45 J/m² by its heat of solution (Radha et al., 2009), and 1.93 by that of adsorbing water (Drazin and Castro, 2015).", "r²SCAN+rVV10's shifts of the outer atoms, against 18 from diffraction on TiO2, Al2O3, MgO and ZnO: 64% off on average (our mark is 40%), and 12 are too large in size; 16 of 18 have the right sign. This missed our marks.", "The crystals' ionisation energies in HSE06, one-shot or self-consistent, against 9 from photoemission on oxides and GaN: 7% off on average (our mark is 10%), and 3 are too large in size; the changes between them are 71% off (mark 50%), and 24 of 27 go the right way. This missed our marks.", "A search with twice the effort, from another seed, found a lower form, by over 0.02 J/m², in 0 of 40 bare films that keep their phase. The largest gain was 0.00 J/m², or 0% of their mean surface energy.", "The records give the forms so found, but a film with no such start may have missed as much.", "In PBEsol, Quantum ESPRESSO's energies for each area differ from VASP's by 1.1% on average, in 82 of our bare films.", "On average over the 28 of our bare La2O3 films that had both, one-shot HSE06 differs from self-consistent HSE06 by 0.1% in the energy for each area, +0.13 eV (+2.4%) in the ionisation energy and +0.15 eV (+3.5%) in the gap."], "doubts": ["Some of these results are doubtful; see the notes after them."], "thickness_at_the_crystal's_density_nm": 1.36, "r²SCAN+rVV10_phase": "Of the 36 bonds that its middle has as cut, it has broken 0, and it has made 0 new. As vectors they lie 0.13 Å from the crystal's. The coordination there is 5.8. So it keeps its phase. It is only metastable, as another film that was found lies 0.32 eV a cell (41 meV per cation) lower in r²SCAN+rVV10, at the same lattice. Of the 36 bonds that that one's middle has as cut, it has broken 18, and it has made 2 new. As vectors they lie 1.07 Å from the crystal's. The coordination there is 5.8. So it has left its phase, as it was cut. Of the compound's crystals that we calculated, each turned and strained to fit, the nearest to its middle is hexagonal (P-3m1), with the atoms a root-mean-square 1.05 Å off. That is no close fit.", "energies": {"about": "The film's energy over that of its crystal, for the area of its two faces, so it's their mean.", "surface_energy_J_per_m2": {"r²SCAN+rVV10": 1.645, "r²SCAN": 1.432, "PBEsol": 1.385, "LDA": 1.589, "one-shot HSE06": 1.328, "HSE06": 1.329, "spread_as_percent_of_the_main_value": 19}, "the_compound's_usual_phase": "hexagonal (P-3m1)", "the_film's_energy_over_that_phase's_crystal_meV_per_cation": {"r²SCAN+rVV10": 612.8, "r²SCAN": 533.3, "PBEsol": 515.9, "LDA": 592.1, "one-shot HSE06": 494.6, "HSE06": 495.1}}, "r²SCAN+rVV10_stress": {"about": "The film's stress beyond its crystal's, as the mean of its two faces. It's positive where a face would shrink, and x is along the cell's first axis.", "surface_stress_N_per_m": {"xx": 3.49, "yy": -0.77, "xy": 0.34}}, "levels_eV": {"the_top's_vacuum_over_the_bottom's": {"r²SCAN+rVV10": 0.03, "r²SCAN": 0.03, "PBEsol": 0.03, "LDA": 0.03, "HSE06": 0.03}, "about_the_edges": "Against the vacuum beside each face. The film's own edges are its last filled and first empty levels, wherever in the film they lie. The crystal's edges are those of the bulk, placed by the mean potential at the middle layers' cations, so they leave out surface states and confinement.", "the_film's_own_edges": {"r²SCAN+rVV10": {"top": {"ionisation_energy": 4.96, "electron_affinity": 1.67}, "bottom": {"ionisation_energy": 4.93, "electron_affinity": 1.64}, "gap": 3.3}, "one-shot HSE06": {"top": {"ionisation_energy": 5.68, "electron_affinity": 1.42}, "bottom": {"ionisation_energy": 5.65, "electron_affinity": 1.39}, "gap": 4.26}, "HSE06": {"top": {"ionisation_energy": 5.58, "electron_affinity": 1.47}, "bottom": {"ionisation_energy": 5.55, "electron_affinity": 1.44}, "gap": 4.11}}, "the_crystal's_edges": {"r²SCAN+rVV10": {"top": {"ionisation_energy": 5.57, "electron_affinity": 1.33}, "bottom": {"ionisation_energy": 5.53, "electron_affinity": 1.3}, "gap": 4.23}, "one-shot HSE06": {"top": {"ionisation_energy": 6.29, "electron_affinity": 0.84}, "bottom": {"ionisation_energy": 6.25, "electron_affinity": 0.81}, "gap": 5.44}, "HSE06": {"top": {"ionisation_energy": 6.22, "electron_affinity": 0.85}, "bottom": {"ionisation_energy": 6.19, "electron_affinity": 0.82}, "gap": 5.37}}}, "r²SCAN+rVV10_structure": {"about": "Coordinations are Hoppe's effective ones, with their weighted bond lengths. An anion's charge is Bader's, with its hydrogens'. A face's anions are those down to 1.2 Å under its outer layer of cations. As cut, each layer has cations at more than one height, and the spacings are between the layers' mean heights, not between single planes.", "space_group_within_0.05_A": "P-1", "its_cut_leaves_two_like_faces": true, "the_crystal": {"coordination": 6.0, "bond_A": 2.45, "bader_charge_e": 2.08, "anions": ["2 O on 4 cations at 2.38 Å, -1.36 e", "1 O on 6 cations at 2.71 Å, -1.43 e"]}, "layers_of_cations_from_the_top": {"coordination": [4.6, 5.8, 5.8, 4.6], "bond_A": [2.383, 2.441, 2.441, 2.383], "bader_charge_e": [2.05, 2.08, 2.08, 2.05]}, "spacings_between_them_A": [3.346, 3.471, 3.345], "their_changes_from_the_crystal's_percent": [-1.6, 2.1, -1.6], "each_face's_anions_and_any_foreign_ones_inside": {"top": ["1 O on 2 cations at 2.22 Å, -1.35 e", "2 O on 4 cations at 2.47 Å, -1.39 e"], "bottom": ["1 O on 2 cations at 2.22 Å, -1.35 e", "2 O on 4 cations at 2.47 Å, -1.39 e"]}, "cell_A": [[3.927, 0.0, 0.0], [0.0, 6.079, 0.0], [0.0, 0.0, 27.5]], "fractional_positions": {"O": "0.9345 0.3845 0.7455; 0.0227 0.9863 0.6741; 0.4860 0.3729 0.6488; 0.9990 0.6417 0.6003; 0.4985 0.9951 0.5665; 0.9985 0.3464 0.5197; 0.5000 0.6538 0.4799; 0.0001 0.0052 0.4332; 0.4995 0.3585 0.3993; 0.0127 0.6275 0.3510; 0.4756 0.0138 0.3255; 0.5645 0.6142 0.2545", "La": "0.4216 0.2354 0.7273; 0.5029 0.7649 0.6419; 0.9897 0.2519 0.6053; 0.0007 0.7543 0.5206; 0.4978 0.2459 0.4790; 0.5090 0.7484 0.3943; 0.9956 0.2354 0.3577; 0.0777 0.7644 0.2724"}}, "notes_on_the_results": {"doubts": ["Any faces with which it leaves its phase are passed over, so its faces needn't be those that it has at other thicknesses.", "No barrier towards the lower film was calculated, so this one may only rest on a shoulder on the way there."]}, "run_times": ["a crystal's r²SCAN+rVV10 relaxation in VASP, with steps from PET-MAD (5 atoms): 461 s on 8 vCPUs (AMD EPYC).", "a search of the faces with the learned potential PET-MAD, 2 runs (20 atoms): 148 to 185 s each on 16 vCPUs (AMD EPYC).", "a film's r²SCAN+rVV10 relaxation in VASP, with steps from PET-MAD, 7 runs (20 atoms): 701 to 2,282 s each on 8 vCPUs (AMD EPYC, Intel Xeon).", "a film's single points in VASP, in r²SCAN+rVV10, r²SCAN, PBEsol and the LDA, with Bader's charges by critic2 (20 atoms): 649 s on 8 vCPUs (AMD EPYC).", "a film's one-shot HSE06 single point in VASP, after one in r²SCAN+rVV10 (20 atoms): 379 s on 16 vCPUs (AMD EPYC).", "a film's HSE06 single point in VASP, after one in r²SCAN+rVV10 (20 atoms): 2,860 s on 16 vCPUs (Intel Xeon).", "a crystal's single points in VASP, in r²SCAN+rVV10, r²SCAN, PBEsol and the LDA, with Bader's charges by critic2, 2 runs (5 atoms): 144 to 186 s each on 8 vCPUs (AMD EPYC, Intel Xeon).", "a crystal's one-shot HSE06 single point in VASP, after one in r²SCAN+rVV10, 2 runs (5 atoms): 145 to 155 s each on 8 vCPUs (AMD EPYC).", "a crystal's HSE06 single point in VASP, after one in r²SCAN+rVV10, 2 runs (5 atoms): 1,448 to 1,487 s each on 16 vCPUs (AMD EPYC)."]}